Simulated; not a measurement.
{"formula": "BaMgIn11", "space_group": "C2/m", "property": "surface energy and work function", "of": {"face": "(0 1 0)", "termination": "half a plane of BaMgIn, with 2 In at 1.56 Å beneath it as cut"}, "method": {"name": "r²SCAN on a slab", "program": "dft"}, "notes": ["The cut leaves half of one plane on each side, and a face that ends in a whole plane can have very different values.", "The slab is bare and stoichiometric. A learned potential (PET-OMat) chose its cut and starting positions, from which r²SCAN relaxed it."], "caution": "Some of these results are doubtful; see the notes after them.", "values": {"surface_energy_J_per_m2": null, "work_function_eV": null}, "structure": {"cell": {"a": 6.058, "b": 14.241, "c": 8.768, "beta": 108.4}, "sites": [["Ba", "2a", 0, 0, 0], ["Mg", "2d", 0, 0.5, 0.5], ["In", "2c", 0, 0, 0.5], ["In", "4e", 0.25, 0.25, 0], ["In", "8j", 0.1147, 0.3904, 0.2275], ["In", "8j", 0.1964, 0.1777, 0.3605]], "relaxed_in": "r²SCAN", "starting_structure": "a calculated one from the Alexandria database", "slab": {"atoms": 52, "thickness_A": 14.2, "surface_cell": {"a": 6.06, "b": 16.65, "gamma": 88.2}}}, "ground_state": {"method": "r²SCAN", "program": "dft", "energy_above_hull_meV_per_atom": 53, "magnetic_order": "none"}, "notes_on_the_results": {"notes": ["More than 3.5 Å below the face, neighbouring atoms move 1.2 Å against each other as the slab relaxes, so it may no longer be a piece of this crystal. So its figures are unreliable, and none is given as a value.", "The cut breaks 17.9 Ba–In (3.85 to 4.38 Å), 11.9 In–In (3.12 to 3.20 Å) and 7.9 Mg–In (3.11 to 3.14 Å) bonds per nm², for the two new faces together."], "on_the_method": {"known_error": "None applies, since it gives no value."}}, "run_times": {"this_property": ["The learned potential PET-OMat, first guess at the structure, which DFT may not use (13 atoms): 9 s on 4 vCPUs (AMD EPYC).", "The learned potential PET-OMat, screening and relaxations of candidate slabs, 3 runs (at most 112 atoms): from 56 s (1 face) to 5.8 min (13 faces) on 16 vCPUs (AMD EPYC), summing to 7.8 min.", "r²SCAN relaxation in a fixed cell, 6 runs (cell with vacuum): from 62 s (26 atoms, 36 k-points, 6 steps) to 11 min (78 atoms, 12 k-points, 8 steps) on 16 vCPUs, summing to 24 min.", "r²SCAN single point, 12 runs: from 37 s (13 atoms, 648 k-points) to 6.0 min (78 atoms, 25 k-points, cell with vacuum) on 16 vCPUs, summing to 28 min.", "Together these used 16 vCPU-hours.", "These runs were for 6 cuts of its faces together."]}}